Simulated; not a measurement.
{"formula": "FeCO3", "space_group": "R-3c", "property": "the electronic and static permittivities, Born charges and optical vibrations at Γ", "method": {"name": "the dielectric response, starting from the crystal as relaxed in r²SCAN+D3", "program": "our DFT code", "run_in": "PBEsol+U", "as_run": ["Perturbation theory here doesn't take r²SCAN+D3 with spin, so the crystal was relaxed again in PBEsol+U, with a U of 3.5 eV on Fe. Its cell is then 1.7% larger, and its gap on the k-mesh is 2.86 eV."], "in_general": "Perturbation theory gives the electronic permittivity and Born charges, without dispersion corrections. Where it can't take the ground state's functional, the crystal is relaxed in another. Harmonic vibrations give the ions' part. Against measurements, r²SCAN's electronic permittivity was typically 5% off (HSE06's 2%), at worst 31% high or 66% low, and the top frequency 3%. Across 120 crystals, r²SCAN's static permittivity was typically 4% off below 20, and 21% above. Our DFT code gives the electrons' response and force constants. A repeat uses VASP. Our own scripts take slopes where VASP gives only forces or Berry phases, impose symmetry and sum rules, find the modes, and apply Gonze and Lee's formulas.", "caveats": ["In our tests on other crystals, without a U, PBEsol's electronic permittivity was typically 10% above measurement, and more at narrow gaps."]}, "notes": ["Our DFT code calculated the response to a field and the vibrations at Γ by perturbation theory in PBEsol+U, for the relaxed crystal, in its magnetic order and averaged over that order's domains."], "caution": "Some of these results are doubtful; see the notes after them.", "values": {"electronic_permittivity": 3.62, "static_permittivity": 8.4, "refractive_index": 1.903, "birefringence": 0.262, "lowest_optical_vibration_at_Γ_in_cm⁻¹": 178, "highest_vibration_at_Γ_without_the_longitudinal_shift_in_cm⁻¹": 1389, "highest_vibration_at_Γ_with_the_longitudinal_shift_in_cm⁻¹": 1540}, "structure": {"cell": {"a": 4.67, "c": 15.171}, "sites": [["Fe", "6b", 0, 0, 0], ["C", "6a", 0, 0, 0.25], ["O", "18e", 0.2753, 0, 0.25]], "relaxed_in": "r²SCAN+D3", "starting_structure": "a measured one from the Crystallography Open Database"}, "notes_on_the_results": {"notes": ["Perturbation theory here doesn't take r²SCAN+D3 with spin, so the crystal was relaxed again in PBEsol+U, with a U of 3.5 eV on Fe. Its cell is then 1.7% larger, and its gap on the k-mesh is 2.86 eV. In our tests on other crystals, without a U, PBEsol's electronic permittivity was typically 10% above measurement, and more at narrow gaps.", "Electronic permittivity ε∞, with the ions held: 3.95 in the plane of a and b and 2.97 along c, with a mean of 3.62. Well below the gap and above the vibrations, the mean gives a refractive index of 1.903, and the birefringence is 0.262, with the lower index for a field along c.", "Born charges in e, as means over directions: Fe +2.47, C +2.41 (principal values +0.32, +3.45 and +3.45), O −1.63 (principal values −2.73, −1.42 and −0.73).", "Static permittivity, with the ions free and the cell held: 9.05 in the plane of a and b and 7.01 along c, with a mean of 8.37. Of the 4.75 that the ions add to the mean, 1.49 comes from the vibration at 302 cm⁻¹ (kinetic energy 63% O and 31% Fe), 1.04 from that at 178 cm⁻¹ (58% O and 36% Fe) and 0.89 from that at 209 cm⁻¹ (64% Fe and 35% O). The polar vibrations' mean frequency, weighted by what each adds and taken over inverse squares, is 237 cm⁻¹.", "Optical vibrations at Γ, without the longitudinal shift, run from 178 to 1389 cm⁻¹, and number 27. The lowest one's kinetic energy is 58% O and 36% Fe, and the highest one's 74% C and 26% O. With the field that a long polar wave brings, the highest frequency in any direction is 1540 cm⁻¹."], "on_the_method": {"caveats": ["D3's coefficients change steeply with this crystal's size, which may have given it a false cell, energy, modulus or magnetic order."]}}, "run_times": {"this_calculation": ["Our DFT code, PBEsol+U single point, 4 runs (10 atoms, spin-polarised): from 4 s (60 k-points, light settings) to 14 s (100 k-points) on 4 vCPUs (AMD EPYC), summing to 31 s.", "Our DFT code, PBEsol+U search for the lowest filling of the orbitals, 2 runs (10 atoms, spin-polarised, light settings): 5 s (30 k-points) and 12 s (36 k-points) on 4 vCPUs (AMD EPYC).", "Our DFT code, PBEsol+U relaxation, 2 runs (10 atoms, spin-polarised): 24 s (400 k-points, 2 steps) and 37 s (100 k-points, 13 steps) on 16 vCPUs (AMD EPYC).", "Our DFT code, PBEsol+U single point with band energies, 3 runs (10 atoms, 400 k-points, spin-polarised): from 8 s (bands at 17 k-points) to 12 s (bands at 327 k-points) on 16 vCPUs (AMD EPYC), summing to 30 s.", "Our DFT code, PBEsol+U DFPT Γ-point phonons, permittivity and Born charges with their ground state (10 atoms, 144 k-points, spin-polarised): 2.2 min on 16 vCPUs (AMD EPYC).", "Together these used 63 vCPU-minutes."]}}